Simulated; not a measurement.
{"formula": "ScFeNiGe2", "space_group": "I-4m2", "property": "magnetocrystalline anisotropy and orbital moments", "method": {"name": "r²SCAN with spin–orbit coupling, in the projected form, by second variation, summed by tetrahedra", "program": "dft", "known_error": "On 20 ferromagnetic metals in our tests, given their measured structures and orders, it had the measured easy direction for 16 and the anisotropy constant within a factor of two for 10, but another order can reverse its sign. r²SCAN has no unique form for spins that can tilt. On 60 random magnets with small cells, in the DFT code but with smearing, older PAW data and coarser k-meshes, the spin–orbit part in its multicollinear form, which we trust less, differed from the projected form's by a median of 21%, and had the other sign for 6. In the projected form, second variation came within 10% of self-consistent runs for 56 of the 58 of those that had both."}, "notes": ["In the calculated order, spins are opposed in all of the Fe–Fe pairs at 3.87 Å and in none at 5.47 Å. The real crystal's pattern can be another.", "The anisotropy is for 0 K, and includes the dipolar energy. We haven't tested the orbital moments against measurements.", "The remaining notes are on the crystal's structure and ground state.", "r²SCAN puts the magnetic metals Cr, Fe and Co too low in energy beside many of their compounds, so one that has been made can seem unstable, most of all where that element is among its competing phases.", "r²SCAN can give a metal moments that are too large, or that the real one lacks, and can choose the wrong order."], "caution": "The crystal's structure or ground state is in some doubt; see the notes after the results.", "structure": {"cell": {"a": 3.87, "c": 10.201}, "sites": [["Sc", "2a", 0, 0, 0], ["Fe", "2c", 0, 0.5, 0.25], ["Ni", "2d", 0, 0.5, 0.75], ["Ge", "4e", 0, 0, 0.3816]], "relaxed_in": "r²SCAN", "starting_structure": "a calculated one from the Alexandria database"}, "values": {"anisotropy_constant_MJ_per_m3": -1.04, "anisotropy_energy_meV_per_magnetic_atom": -0.5, "easy_plane_at_right_angles_to": "c", "direction_is_clear_of_the_k_point_error": true, "orbital_moments_μB": {"spins along c": {"Fe": 0.047, "Ni": -0.001}, "spins along [110]": {"Fe": 0.067, "Ni": -0.003}}}, "ground_state": {"method": "r²SCAN", "program": "dft", "energy_above_hull_meV_per_atom": 93, "magnetic_order": "antiferromagnetic"}, "notes_on_the_results": {"notes": ["Spin–orbit coupling is added to the collinear state by second variation. In r²SCAN the spin moments within atomic spheres are Fe ±2.56 μB.", "The spins lie in the plane at right angles to c. Along c they cost 0.50 meV per magnetic atom more, so K = −1.04 MJ/m³, to within about 0.01 from the k-points and how they are summed. The order has less symmetry than the crystal, and this is for the domain whose spins are reversed by the shortest step along [1 −1 1] and kept by that along [111].", "In meV per magnetic atom, the energy along [110] less that along c is made of −0.50 from spin–orbit coupling in second variation with smearing, −0.01 from removing the smearing and +0.01 from the dipolar fields between the atoms (without a sample's shape). Half the change in each element's spin–orbit energy is Sc −0.01, Fe −0.53, Ni +0.12, Ge −0.08. That splits what two elements cause together equally between them, and would add up to the first part if second order were exact.", "Orbital moments are means over a site's atoms, projected on orthogonalised (Löwdin) atomic orbitals, in second variation, and positive where parallel to the atom's spin.", "The dipolar part is summed over the spin density of the run without spin–orbit coupling. It leaves out each atom's field on itself, taking an atom to be all the points that lie nearest to it.", "In its projected form, r²SCAN sees the spin density only along the direction that is being tested, so a tilt of the spins away from that direction has no exchange field.", "The finest k-mesh has 2,400 points. The directions' energies are summed on it by tetrahedra, which have no smearing but converge more slowly with the k-mesh. The density, the spin and orbital moments and the elements' shares have a Gaussian smearing of 0.1 eV. The PAW data and the cutoff, of 561 eV, are the defaults of the DFT code.", "The remaining notes are on the crystal's structure and ground state.", "In its magnetic order, a distortion strains the crystal by up to 0.3%, which is averaged out in the structure that is given."]}, "run_times": {"this_property": ["r²SCAN single point (10 atoms, 300 k-points, spin-polarised): 3.0 min on 4 vCPUs (Intel Xeon).", "NumPy and SciPy, dipolar sum over the spin density: 14 s on 4 vCPUs (Intel Xeon).", "r²SCAN single point with force-theorem magnetic anisotropy, continued from the converged state (10 atoms, 300 k-points, 2,400-point k-mesh for the non-self-consistent bands, spin-polarised): 18 min on 4 vCPUs (Intel Xeon).", "Together these used 83 vCPU-minutes."]}}